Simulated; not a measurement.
{"formula": "K6GaBi3", "space_group": "P2_1/m", "property": "Bader charges", "method": {"name": "r²SCAN+rVV10, with Bader's analysis of the density", "program": "our DFT code", "known_error": "In our tests on over 100 crystals, our DFT code's and VASP's mean charges of an element differed by 0.01 e in the median, and by about 0.3 e at most, in perchlorates, where our DFT code's match a calculation with all the electrons."}, "notes": ["Sites are numbered by element in the order of the structure's list, and are given only where an element's atoms differ by 0.05 e or more.", "A Bader charge is not an oxidation state: in a salt it's usually smaller, and in an alloy it also counts how the atoms share the space.", "Our own script averages the atoms' charges, and gives any maximum of the density on a bond between two like atoms of a non-metal or metalloid to those atoms.", "The values leave out spin–orbit coupling.", "The remaining notes are on the crystal's structure and ground state.", "The ground state's two gaps alone don't show whether spin–orbit coupling has inverted the bands.", "Without spin–orbit coupling, the gap in r²SCAN+rVV10 of a compound of Pb, Bi or Po can be far wider than the real one, as it is in PbTe and Bi₂Te₃.", "With spin–orbit coupling a gap in r²SCAN+rVV10 is usually too narrow, unless the bands are inverted, so it needn't be nearer the real one than the gap without."], "structure": {"cell": {"a": 10.493, "b": 6.024, "c": 12.209, "beta": 100.71}, "sites": [["K", "2e", 0.044, 0.25, 0.0812], ["K", "2e", 0.0549, 0.25, 0.4526], ["K", "2e", 0.3649, 0.25, 0.9792], ["K", "2e", 0.3741, 0.25, 0.3251], ["K", "2e", 0.4142, 0.25, 0.6303], ["K", "2e", 0.7463, 0.25, 0.2158], ["Ga", "2e", 0.8188, 0.25, 0.7191], ["Bi", "2e", 0.0759, 0.25, 0.7765], ["Bi", "2e", 0.6663, 0.25, 0.8783], ["Bi", "2e", 0.7122, 0.25, 0.5022]], "relaxed_in": "r²SCAN+rVV10", "starting_structure": "a guess, made by putting other elements into another crystal's structure, and relaxing or resizing it with learned potentials"}, "values": {"mean_charges_e": {"K": 0.73, "Ga": 0.05, "Bi": -1.47}, "charges_of_unlike_sites_e": {"Bi1": -1.43, "Bi2": -1.52, "Bi3": -1.45}, "mean_basin_volumes_Å3": {"K": 25.5, "Ga": 28.2, "Bi": 66.1}}, "ground_state": {"method": "r²SCAN+rVV10", "program": "our DFT code", "energy_above_hull_meV_per_atom": 0, "magnetic_order": "none"}, "run_times": {"this_property": ["Our DFT code, r²SCAN+rVV10 single point with Bader charges (20 atoms, 54 k-points): 29 s on 16 vCPUs (Intel Xeon)."]}}